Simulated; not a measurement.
{"formula": "BaCuAgGe2", "space_group": "I-4m2", "property": "orbital make-up of the electronic states", "method": {"name": "r²SCAN, with Löwdin's projections of the states", "program": "our DFT code", "known_error": "In our tests on 61 crystals, our DFT code and VASP agreed within 0.05 eV on a centre and 1 point on a share nine times in ten, but another choice of orbitals often changes a share by 10 to 60% of itself, and typically moves a centre by 0.1 eV, or by 0.3 for an early metal's d and 0.7 for a metal's p."}, "notes": ["Our DFT code projects the states on free atoms' orbitals, made orthogonal by Löwdin's method, and our own script averages over energy, so counts and shares are approximate.", "A shell's centre is the mean energy of the middle 80% of its filled states, over all its element's atoms, and its marks are the means around their 10% and 90% points. Its count includes its share of the bonds, so a formally empty shell has one too.", "Energies are from the Fermi level, and states are counted down to −12 eV, or −17 for Ba 5p, Ge 4s and Ge 4p. A shell may have gaps between its marks, so its centre is a mean and needn't be a level. Weight in a distant band can pull a mark far out, and the centre too.", "Densities of states are of both spins, and are converged to about 5%, except beside narrow peaks and in dips. Those at the Fermi level are averaged over about 0.1 eV, so beside a steep edge they take in its tail.", "The rest of the states lies in shells that aren't named, such as most elements' outer s, or in no orbital, as between the atoms. Most metals' empty p shells aren't projected on, so their neighbours' counts and shares take in part of that weight.", "The empty d shell of Ba is projected on for the shares, and not for the counts.", "The d shell of Ba is wide enough to take in part of the neighbours' states, so its weight at the Fermi level can be too high.", "These states are calculated without spin–orbit coupling, which would split Ba 5p."], "structure": {"cell": {"a": 4.529, "c": 10.507}, "sites": [["Ba", "2a", 0, 0, 0], ["Cu", "2c", 0, 0.5, 0.25], ["Ag", "2d", 0, 0.5, 0.75], ["Ge", "4e", 0, 0, 0.3761]], "relaxed_in": "r²SCAN", "starting_structure": "a calculated one from the Alexandria database"}, "values": {"filled_shells": {"Ba 5p": {"electrons_per_atom": 6.0, "centre_eV": -13.18, "lower_mark_eV": -13.4, "upper_mark_eV": -11.9}, "Cu 3d": {"electrons_per_atom": 9.8, "centre_eV": -2.77, "lower_mark_eV": -3.2, "upper_mark_eV": -1.9}, "Ag 4d": {"electrons_per_atom": 9.8, "centre_eV": -5.16, "lower_mark_eV": -5.7, "upper_mark_eV": -4.0}, "Ge 4s": {"electrons_per_atom": 1.6, "centre_eV": -8.34, "lower_mark_eV": -10.0, "upper_mark_eV": -2.9}, "Ge 4p": {"electrons_per_atom": 3.4, "centre_eV": -2.45, "lower_mark_eV": -6.3, "upper_mark_eV": -0.5}}, "states_at_the_fermi_level_per_eV_per_atom": 0.36, "mean_states_per_eV_per_atom_in_ranges_from_the_fermi_level": {"−1.5 to 0 eV": 0.55, "−0.3 to 0 eV": 0.38, "0 to 0.3 eV": 0.36, "0 to 1.5 eV": 0.26}, "shares_at_the_fermi_level_percent": {"Ge 4p": 55, "Ba 5d": 20, "Cu 3d": 8, "Ag 4d": 5, "Ge 4s": 4, "the rest": 8}, "states_at_the_fermi_level_per_eV_per_atom_of_its_element": {"Ba 5d": 0.37, "Cu 3d": 0.14, "Ag 4d": 0.083, "Ge 4s": 0.038, "Ge 4p": 0.5}}, "ground_state": {"method": "r²SCAN", "program": "our DFT code", "energy_above_hull_meV_per_atom": 64, "magnetic_order": "none"}, "notes_on_the_results": {"notes": ["Within 1.5 eV of the Fermi level the density of states, per eV and atom and averaged over about 0.1 eV, is highest (0.84) at −0.90 eV. It stays above half of that from −2.08 to −0.33 eV, which reaches beyond those 1.5 eV. Within 1.5 eV of the Fermi level it is lowest (0.13) at +1.25 eV."]}, "run_times": {"this_property": ["Our DFT code, r²SCAN single point with density of states, 2 runs (5 atoms, 9×9×9 k-mesh, 16×16×16 k-mesh for the density of states): 53 to 54 s each on 4 vCPUs (AMD EPYC).", "Of these, the runs added for the analysis of the shells (methods run: r²SCAN) used 3.5 vCPU-minutes.", "Of these, the runs added for the analysis of the Fermi level (methods run: r²SCAN) used 3.6 vCPU-minutes.", "A calculation may also rest on runs that weren't added for it."]}}